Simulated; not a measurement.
{"formula": "TmAgTe2", "space_group": "P-3m1", "property": "refractive index and optical absorption", "method": {"name": "r²SCAN+rVV10 by independent particles, moved to HSE06's gap, without excitons, local fields, phonons or spin–orbit coupling", "program": "our DFT code"}, "notes": ["The 4f electrons of Tm are held in the core, so every transition from or to them is missing, and the real crystal can absorb light below these onsets.", "The onsets share the error of HSE06's gap. In our tests on 80 compounds of Cu or Ag, HSE06 missed the measured gap by 0.35 eV on average, and was usually too narrow.", "The remaining notes are on the crystal's structure and ground state.", "Tm is calculated as trivalent, with its 4f electrons held in the core, so their moment and levels are left out. Its PAW file is pslibrary's, regenerated with an added f projector that was set by agreement with VASP.", "Tm's empty 4f level may really lie below the conduction band, and narrow the gap.", "r²SCAN+rVV10 puts Cu's and Ag's filled d levels too high, so such a compound's gap is typically 0.6 to 1.1 eV too narrow, and can close.", "With spin–orbit coupling a gap in r²SCAN+rVV10 is usually too narrow, so it needn't be nearer the real one than the gap without.", "The ground state's values with spin–orbit coupling are our DFT code's without it, plus the changes that VASP finds in r²SCAN, since our DFT code can't add it with our PAW files that hold 4f electrons in the core."], "caution": "Some of these results are doubtful; see the notes after them.", "structure": {"cell": {"a": 4.289, "c": 6.942}, "sites": [["Ag", "1a", 0, 0, 0], ["Tm", "1b", 0, 0, 0.5], ["Te", "2d", "1/3", "2/3", 0.2472]], "relaxed_in": "r²SCAN+rVV10", "starting_structure": "a calculated one from the Materials Project"}, "values": {"refractive_index_at_long_wavelengths": 3.23, "electronic_permittivity": 10.4, "refractive_index_at_589_nm": 4.31, "refractive_index_at_589_nm_by_polarisation": {"across c": 4.48, "along c": 3.98}, "birefringence_at_long_wavelengths": 0.038, "birefringence_at_589_nm": 0.498, "abbe_number": null, "onset_of_direct_absorption_at_1_per_μm_eV": 1.89, "onset_above_band_gap_eV": 0.71, "onset_of_direct_absorption_at_10_per_μm_eV": 2.05, "direct_absorption_at_589_nm_per_μm": 14, "efficiency_of_an_ideal_solar_cell_0.5_μm_thick_by_direct_absorption_percent": 13.7}, "ground_state": {"method": "r²SCAN+rVV10", "program": "our DFT code", "energy_above_hull_meV_per_atom": 5, "magnetic_order_without_4f_moments": "none"}, "notes_on_the_results": {"notes": ["Every transition is moved up by 0.43 eV, which makes the least direct gap 1.89 eV, as in HSE06. The band gap in HSE06 is 1.18 eV, and without phonons nothing is absorbed between the two.", "The transition across r²SCAN+rVV10's least direct gap, at L, is allowed: its Kane energy 2|p|²/m is 1.98 eV, as a mean over polarisations (1.0 across c and 3.9 along c).", "Up to 9 eV, the mean ε₂, smoothed, has peaks of 12 at 2.6 eV, 12 at 3.7 eV and 13 at 5.3 eV.", "Light of 589 nm lies above the direct gap, so the index there is the real part of a complex one, which we haven't tested and which can change fast with the wavelength. The mean index doesn't rise from 656 nm to 486, where it is 4.18 and 3.91, so it has no Abbe number.", "Sunlight (AM1.5G) offers 40.9 mA/cm² above the band gap of 1.18 eV, of which a film 500 nm thick on a mirror, with no reflection at its front, absorbs 17.2 by direct transitions. With only the radiative loss of a perfect absorber with that gap, a film's efficiency would be 13.7%. With so indirect a gap a real film also absorbs with a phonon's help, as silicon does, and could be far more efficient.", "Spin–orbit coupling, which is left out, narrows the least direct gap by an estimated 0.17 eV, and may move the onsets by as much.", "The remaining notes are on the crystal's structure and ground state.", "The ground state's band edges weren't searched for again with spin–orbit coupling, so its gap with that may be too wide."], "on_the_method": {"known_error": "We have no test with 4f electrons held in the core, and in our tests on 54 other crystals with direct gaps over 1.2 eV, it missed the refractive index measured below the gap by 3% on average."}}, "run_times": {"this_property": ["Our DFT code, HSE06 single point with band energies (4 atoms, 196 k-points, bands at 4 k-points): 31 s on 16 vCPUs (AMD EPYC).", "Our DFT code, HSE06 single point (4 atoms, 196 k-points): 26 s on 16 vCPUs (AMD EPYC).", "Our DFT code, r²SCAN+rVV10 single point with independent-particle optics, 2 runs (4 atoms, 320 k-points): 14 s (1 k-point for the optics, 12 empty bands) and 3.9 min (26 empty bands) on 4 vCPUs (AMD EPYC).", "Together these used 32 vCPU-minutes."]}}